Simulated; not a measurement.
{"formula": "C24H28B2N16O2Sr", "space_group": "P-1", "property": "Bader charges", "method": {"name": "r²SCAN+rVV10, with Bader's analysis of the density", "program": "our DFT code", "known_error": "In our tests on over 100 crystals, our DFT code's and VASP's mean charges of an element differed by 0.01 e in the median, and by about 0.3 e at most, in perchlorates, where our DFT code's match a calculation with all the electrons."}, "notes": ["Sites are numbered by element in the order of the structure's list, and are given only where an element's atoms differ by 0.05 e or more.", "A Bader charge is not an oxidation state: in a salt it's usually smaller, and in an alloy it also counts how the atoms share the space.", "Our own script averages the atoms' charges, and gives any maximum of the density on a bond between two like atoms of a non-metal or metalloid to those atoms.", "The remaining notes are on the crystal's structure and ground state.", "The gap in r²SCAN+rVV10 is typically 20 to 30% too narrow, by our tests."], "values": {"mean_charges_e": {"Sr": 1.68, "B": 2.32, "C": 0.6, "O": -1.33, "N": -1.44, "H": 0.17}, "charges_of_unlike_sites_e": {"C1": 0.43, "C2": 0.34, "C3": 0.35, "C4": 0.42, "C5": 1.04, "C6": 1.04, "C7": 0.42, "C8": 0.34, "C9": 1.04, "C10": 0.43, "C11": 0.34, "C12": 1.04, "N1": -1.33, "N2": -1.33, "N3": -1.56, "N4": -1.56, "N5": -1.57, "N6": -1.3, "N7": -1.29, "N8": -1.56, "H1": 0.09, "H2": 0.08, "H3": 0.12, "H4": 0.08, "H5": 0.09, "H6": 0.11, "H7": 0.11, "H8": 0.09, "H9": 0.11, "H10": 0.63, "H11": 0.11, "H12": 0.11, "H13": 0.63, "H14": 0.09}, "mean_basin_volumes_Å3": {"Sr": 18.4, "B": 1.4, "C": 10.3, "O": 21.1, "N": 14.4, "H": 5.8}}, "structure": {"cell": {"a": 9.209, "b": 9.672, "c": 10.364, "alpha": 94.91, "beta": 106.8, "gamma": 117.22}, "sites": [["Sr", "1a", 0, 0, 0], ["B", "2i", 0.2636, 0.6243, 0.3579], ["C", "2i", 0.0159, 0.187, 0.327], ["C", "2i", 0.0522, 0.4477, 0.803], ["C", "2i", 0.0621, 0.3401, 0.3863], ["C", "2i", 0.1195, 0.3673, 0.8787], ["C", "2i", 0.1598, 0.7908, 0.2148], ["C", "2i", 0.2123, 0.3463, 0.256], ["C", "2i", 0.3043, 0.2383, 0.6727], ["C", "2i", 0.3252, 0.8507, 0.5573], ["C", "2i", 0.3664, 0.6595, 0.6255], ["C", "2i", 0.3885, 0.8847, 0.6997], ["C", "2i", 0.4034, 0.2645, 0.5913], ["C", "2i", 0.4357, 0.6942, 0.1922], ["O", "2i", 0.3095, 0.1639, 0.0235], ["N", "2i", 0.0148, 0.7827, 0.1327], ["N", "2i", 0.1112, 0.1918, 0.2453], ["N", "2i", 0.1275, 0.6541, 0.2567], ["N", "2i", 0.1886, 0.4422, 0.3407], ["N", "2i", 0.3097, 0.7051, 0.5097], ["N", "2i", 0.4066, 0.2644, 0.8084], ["N", "2i", 0.4142, 0.7642, 0.7417], ["N", "2i", 0.4298, 0.6929, 0.3215], ["H", "2i", 0.0164, 0.3842, 0.4556], ["H", "2i", 0.0796, 0.9251, 0.6626], ["H", "2i", 0.1163, 0.5663, 0.787], ["H", "2i", 0.1676, 0.2039, 0.6424], ["H", "2i", 0.2549, 0.406, 0.9383], ["H", "2i", 0.3028, 0.392, 0.2027], ["H", "2i", 0.2908, 0.8934, 0.2461], ["H", "2i", 0.2881, 0.9151, 0.4873], ["H", "2i", 0.3222, 0.6638, 0.1016], ["H", "2i", 0.346, 0.2042, 0.9465], ["H", "2i", 0.3702, 0.5492, 0.6205], ["H", "2i", 0.3698, 0.2554, 0.4811], ["H", "2i", 0.4188, 0.1963, 0.1036], ["H", "2i", 0.4128, 0.9857, 0.7738]], "relaxed_in": "r²SCAN+rVV10", "starting_structure": "a measured one from the Crystallography Open Database"}, "ground_state": {"method": "r²SCAN+rVV10", "program": "our DFT code", "energy_above_hull_meV_per_atom": 175, "magnetic_order": "none"}, "notes_on_the_results": {"notes": ["The basins leave out 7% of the cell, where the density is under 0.001 electrons per bohr³."]}, "run_times": {"this_property": ["Our DFT code, r²SCAN+rVV10 single point with Bader charges (73 atoms, 60 k-points): 53 s on 16 vCPUs (AMD EPYC)."]}}